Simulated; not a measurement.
{"formula": "Ba2HIO6", "space_group": "Cm", "property": "relaxed structure and formation energy", "method": {"name": "r²SCAN", "program": "dft", "known_error": "On oxides and halides in our tests, it missed measured formation enthalpies by 0.07 eV per atom and volumes by 1% on average. Its competing phases and elements may have used any of our builds. Put on one zero, their energies agreed within 0.13 meV per atom in nine of ten, but about one magnetic run in fifty ended in another state."}, "notes": ["A learned potential took the relaxation's first steps, and DFT finished it. No distortion of lower symmetry was looked for, except any that an order of spins or orbitals brings, so the crystal may be unstable against one.", "The values with spin–orbit coupling rest on a further run, with no atom moved. All the others leave it out.", "The hull is built from a list of measured and predicted phases of these elements, in the same method. Most of those were relaxed by a learned potential and then loosely by DFT, which in a few left the potential's cell as it was.", "A label such as O1 counts that element's sites, in the structure's order.", "The formation energy is relative to bcc Ba, H₂ molecules, solid I₂ and O₂ molecules.", "Our list of phases has no other structure of this formula, so none was compared.", "The gap in r²SCAN is typically 20 to 30% too narrow, by our tests."], "values": {"formation_energy_eV_per_atom": -1.76, "energy_above_hull_meV_per_atom": 1, "cohesive_energy_eV_per_atom": 4.23, "band_gap_eV": 3.07, "gap_is_direct": true, "least_direct_gap_eV": 3.07, "density_g_per_cm3": 5.61, "volume_Å3_per_atom": 14.77, "magnetic_order": "none", "formation_energy_with_spin_orbit_eV_per_atom": -1.751, "band_gap_with_spin_orbit_eV": 3.07, "least_direct_gap_with_spin_orbit_eV": 3.07, "dimensions_of_bonding": 3, "is_polar": true, "nearest_neighbours_Å": {"H–O": 0.97, "I–O": 1.83, "Ba–O": 2.75}, "neighbours": {"Ba": "12 O at 2.75 to 3.35 Å [distorted BaO₁₂ cuboctahedron]", "H": "1 O at 0.97 Å, facing 1 O at 2.12 Å (O–H···O 174°)", "I": "6 O (5 at 1.83 to 1.88 and 1 at 2.12 Å)", "O1": "1 H at 0.97 Å, 1 I at 2.12 Å and 4 Ba (2 at 2.75 and 2 at 3.35 Å)", "O2 and O5": "1 I at 1.87 to 1.88 Å and 4 Ba at 2.82 to 3.12 Å", "O3 and O4": "1 I at 1.83 to 1.85 Å and 4 Ba (2 at 2.78 to 2.86 and 2 at 3.24 to 3.25 Å)"}, "shortest_distances_of_other_pairs_Å": {"Ba–I": 3.62}, "lowest_mixture_of_other_formulas": [{"formula": "Ba5I2O12", "space_group": "Pnma", "share_of_atoms": 0.713, "formation_energy_eV_per_atom": -2.07, "structure_is_from": "the Materials Project"}, {"formula": "H2O", "space_group": "Cmc2_1", "share_of_atoms": 0.15, "formation_energy_eV_per_atom": -1.045, "structure_is_from": "the Materials Project"}, {"formula": "Ba(IO3)2", "space_group": "C2/c", "share_of_atoms": 0.113, "formation_energy_eV_per_atom": -1.139, "structure_is_from": "the Materials Project"}, {"formula": "O2", "space_group": "C2/m", "share_of_atoms": 0.025, "formation_energy_eV_per_atom": -0.028, "structure_is_from": "the Materials Project"}], "energy_above_that_mixture_meV_per_atom": 1}, "structure": {"cell": {"a": 7.99, "b": 8.792, "c": 5.618, "beta": 131.55}, "sites": [["Ba", "4b", 0, 0.2373, 0], ["H", "2a", 0.2187, 0, 0.6111], ["I", "2a", 0.4989, 0, 0.4946], ["O", "2a", 0.2037, 0, 0.4246], ["O", "2a", 0.2894, 0, 0.048], ["O", "2a", 0.6564, 0, 0.9266], ["O", "2a", 0.748, 0, 0.541], ["O", "4b", 0.4804, 0.2125, 0.4869]], "relaxed_in": "r²SCAN", "before_relaxation": {"source": "a calculated one from the Alexandria database", "space_group": "Cm", "cell": {"a": 8.169, "b": 8.934, "c": 5.696, "beta": 131.7}, "sites": [["Ba", "4b", 0, 0.2369, 0], ["H", "2a", 0.2174, 0, 0.6049], ["I", "2a", 0.4964, 0, 0.4931], ["O", "2a", 0.1986, 0, 0.4154], ["O", "2a", 0.2901, 0, 0.0459], ["O", "2a", 0.6471, 0, 0.9234], ["O", "2a", 0.7466, 0, 0.5483], ["O", "4b", 0.4768, 0.2119, 0.4838]]}}, "notes_on_the_results": {"notes": ["Through its 12 O, Ba shares faces with 6 Ba and 4 I, and corners with 12 Ba. Through its 6 O, I shares faces with 8 Ba.", "The relaxed crystal is itself among the listed phases, one from Alexandria.", "No moments survive from a start with parallel spins.", "The band gap is direct, at Γ."]}, "run_times": {"relaxation_and_ground_state": ["The learned potential PET-MAD, first guess at the structure, which DFT may not use (10 atoms): 10 s on 4 vCPUs (AMD EPYC).", "r²SCAN single point, 3 runs (10 atoms): from 7 s (48 k-points) to 23 s (252 k-points) on 4 vCPUs, summing to 46 s.", "r²SCAN relaxation (10 atoms, 4×4×4 k-mesh, 7 steps): 29 s on 4 vCPUs (Intel Xeon).", "r²SCAN single point with band energies, 2 runs (10 atoms, 4×4×4 k-mesh): 17 s (bands at 15 k-points) and 32 s (bands at 125 k-points) on 4 vCPUs (Intel Xeon).", "r²SCAN+SOC single point with band energies (10 atoms, 48 k-points, bands at 11 k-points): 9 s on 16 vCPUs (AMD EPYC).", "Together these used 11 vCPU-minutes."]}}